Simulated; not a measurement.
{"material": "amorphous Ta₁O₂.₁₄N₀.₂₄ on InAlAs₂", "family": "amorphous insulators on silicon, germanium and other cubic channels", "design": {"channel": "InAlAs2", "host": "Ta", "guest": "Ta", "share": 0.5, "nitrogen": 0.1}, "what": "one periodic stack of amorphous Ta₁O₂.₁₄N₀.₂₄ and InAlAs₂(001), with two interfaces", "formula": "Al24In24Ta41As40N11O98", "method": "A stack is periodic, with two abrupt interfaces on InAlAs₂(001), and has no native oxide, interlayer, hydrogen or fixed charge. Both of the channel's faces end in Al and In. The insulator has just enough extra anions to take the electrons of the faces' cut bonds. The channel is an unstrained, ordered cell of eight atoms, and not a random alloy. The insulator was melted and quenched between the faces by the learned potential PET-MAD, with every mass set to 25 u, under restraints that keep the channel whole, its back bonds free of anions, the anions apart and the film unpolarised. Then r²SCAN relaxed it for up to about eight steps at one k-point, with the channel's inner planes held, and lined up the two sides by the potentials at their atoms. The insulator's edges are medians over 6 cells of the glass alone, which PET-MAD quenched and r²SCAN relaxed. They are from PBE0 with 1/ε∞ of exact exchange, in one snapshot of PET-MAD's zero-point and 300 K vibrations. The channel's edges are HSE06's at r²SCAN's lattice, with the valence edge raised as spin–orbit coupling raises r²SCAN's. The code is our DFT code, but for the channel's lattice and spin–orbit shift and the glass's ε∞, which are VASP's.", "check_against_measurements": {"summary": "This method failed its check, against internal photoemission from one group on 12 channels and photoemission from seven groups on silicon. Between channels, a change in the insulator's conduction edge over the channel's valence edge was 0.68 eV off (root mean square), where 0.5 was allowed and predicting no change gives 0.70. A change of insulator was 0.69 eV off for electrons, against 0.64, and 0.87 for holes, against 0.92. Without silica, both were about twice as far off as predicting no change. Against internal photoemission, the conduction edges of insulators other than silica lay 0.5 eV too low on silicon, on average, and 0.5 eV too high on germanium. Barriers for holes were 0.7 eV too high on average, and Al₂O₃'s and HfO₂'s on silicon 0.9 to 2.3 eV too high. Nine of the alloy channels weren't compared, SiGe among them. The channel's gap, which the barrier for electrons subtracts, is unchecked, as are the density, the permittivity and the bonds.", "properties": {}}, "caveats": ["The potential feels no long-range field, and it sets where the ions near the interface end up, and so the interface's dipole. Melting eight pairs again in r²SCAN moved their mean barriers by up to 0.7 eV, and the standard errors leave that out.", "A stack has a gap if r²SCAN gives it over 0.3 eV at its one k-point. The others are averaged in, and the mean is unsound if they are the majority.", "By our own rule, a cell is partly crystallised if its cations' strongest Bragg peak is over half a perfect crystal's. Glassy ones have 0.15 to 0.4 of it, and some lie between.", "The hybrid's gaps of these glasses can miss those of real films by about 2 eV either way. Silica's is 9.9 eV against a measured 8.9 (Afanas'ev and Stesmans, 2000)."], "this_stack": {"electron_barrier_ev": 0.335, "hole_barrier_ev": 3.084, "r2scan_gap_at_one_k_point_ev": 1.279}, "mean_of_all_stacks": {"electron_barrier_ev": 0.76, "hole_barrier_ev": 2.661, "percent_with_a_gap": 100.0}, "partly_crystallised": false, "strongest_bragg_peak_of_the_cations": 0.228, "mean_atom_of_the_channel_faces": {"bonds_to_insulator_anions": 2.312, "bonds_to_insulator_cations": 0.062, "bonds_along_the_face": 0.0, "share_with_under_four_bonds": 0.0}, "largest_force_left_ev_angstrom": 0.098, "quench_ps": 13.8, "structure_from_learned_potential": {"lattice_angstrom": [[11.771, 0.0, 0.0], [0.0, 11.771, 0.0], [0.0, 0.0, 34.447]], "sites_fractional": [["Al", 0.964, 0.9911, 0.4337], ["In", 0.2612, 0.2925, 0.4316], ["Al", 0.9878, 0.5036, 0.4239], ["In", 0.2178, 0.7273, 0.4337], ["Al", 0.5022, 0.0175, 0.4233], ["In", 0.7937, 0.2837, 0.4218], ["Al", 0.4842, 0.4924, 0.423], ["In", 0.7605, 0.7768, 0.4268], ["As", 0.1112, 0.3782, 0.383], ["As", 0.3746, 0.1395, 0.3855], ["As", 0.1033, 0.8763, 0.3911], ["As", 0.3758, 0.6335, 0.3855], ["As", 0.6147, 0.3721, 0.3851], ["As", 0.8932, 0.1261, 0.3828], ["As", 0.6055, 0.8747, 0.3836], ["As", 0.8792, 0.6363, 0.3839], ["Al", 0.0042, 0.2503, 0.3407], ["In", 0.2459, 0.9981, 0.3454], ["Al", 0.0008, 0.7545, 0.3426], ["In", 0.2497, 0.5013, 0.3416], ["Al", 0.4985, 0.2481, 0.3419], ["In", 0.7479, 0.0004, 0.343], ["Al", 0.4962, 0.7501, 0.3417], ["In", 0.7483, 0.5022, 0.3424], ["As", 0.1142, 0.125, 0.299], ["As", 0.3858, 0.375, 0.299], ["As", 0.1142, 0.625, 0.299], ["As", 0.3858, 0.875, 0.299], ["As", 0.6142, 0.125, 0.299], ["As", 0.8858, 0.375, 0.299], ["As", 0.6142, 0.625, 0.299], ["As", 0.8858, 0.875, 0.299], ["Al", 0.0, 0.0, 0.2563], ["In", 0.25, 0.25, 0.2563], ["Al", 0.0, 0.5, 0.2563], ["In", 0.25, 0.75, 0.2563], ["Al", 0.5, 0.0, 0.2563], ["In", 0.75, 0.25, 0.2563], ["Al", 0.5, 0.5, 0.2563], ["In", 0.75, 0.75, 0.2563], ["As", 0.1142, 0.375, 0.2136], ["As", 0.3858, 0.125, 0.2136], ["As", 0.1142, 0.875, 0.2136], ["As", 0.3858, 0.625, 0.2136], ["As", 0.6142, 0.375, 0.2136], ["As", 0.8858, 0.125, 0.2136], ["As", 0.6142, 0.875, 0.2136], ["As", 0.8858, 0.625, 0.2136], ["Al", 0.0, 0.25, 0.1709], ["In", 0.25, 0.0, 0.1709], ["Al", 0.0, 0.75, 0.1709], ["In", 0.25, 0.5, 0.1709], ["Al", 0.5, 0.25, 0.1709], ["In", 0.75, 0.0, 0.1709], ["Al", 0.5, 0.75, 0.1709], ["In", 0.75, 0.5, 0.1709], ["As", 0.1142, 0.125, 0.1281], ["As", 0.3858, 0.375, 0.1281], ["As", 0.1142, 0.625, 0.1281], ["As", 0.3858, 0.875, 0.1281], ["As", 0.6142, 0.125, 0.1281], ["As", 0.8858, 0.375, 0.1281], ["As", 0.6142, 0.625, 0.1281], ["As", 0.8858, 0.875, 0.1281], ["Al", 0.0034, 0.9983, 0.0864], ["In", 0.2499, 0.2467, 0.0831], ["Al", 0.0078, 0.4945, 0.0853], ["In", 0.2505, 0.745, 0.0859], ["Al", 0.5023, 0.0004, 0.0867], ["In", 0.7531, 0.2464, 0.0858], ["Al", 0.5001, 0.5035, 0.0865], ["In", 0.7556, 0.7411, 0.0834], ["As", 0.1147, 0.3714, 0.0382], ["As", 0.4049, 0.1338, 0.0418], ["As", 0.119, 0.8721, 0.0421], ["As", 0.3863, 0.6227, 0.0435], ["As", 0.6225, 0.3859, 0.0454], ["As", 0.9025, 0.1315, 0.0467], ["As", 0.6051, 0.8694, 0.0454], ["As", 0.9078, 0.6221, 0.043], ["Al", 0.9931, 0.2679, 0.9875], ["In", 0.2924, 0.9754, 0.0082], ["Al", 0.9958, 0.7772, 0.9908], ["In", 0.279, 0.4736, 0.9981], ["Al", 0.534, 0.2647, 0.997], ["In", 0.7467, 0.0114, 0.0143], ["Al", 0.4845, 0.7513, 0.9935], ["In", 0.7902, 0.4697, 0.0048], ["O", 0.2537, 0.4105, 0.8575], ["O", 0.4412, 0.6345, 0.9631], ["Ta", 0.1188, 0.6528, 0.9137], ["Ta", 0.8228, 0.0029, 0.8006], ["O", 0.7343, 0.4324, 0.5227], ["O", 0.0006, 0.8712, 0.6055], ["O", 0.2494, 0.0005, 0.9436], ["O", 0.0925, 0.5844, 0.4521], ["Ta", 0.0902, 0.451, 0.6019], ["O", 0.6717, 0.0028, 0.8279], ["O", 0.4123, 0.3452, 0.9774], ["O", 0.8619, 0.0329, 0.558], ["O", 0.2913, 0.2289, 0.5682], ["Ta", 0.3806, 0.8941, 0.5108], ["O", 0.2507, 0.7541, 0.9293], ["O", 0.6141, 0.764, 0.9679], ["O", 0.2661, 0.917, 0.8704], ["O", 0.0631, 0.2935, 0.8658], ["O", 0.9649, 0.7143, 0.7665], ["O", 0.0638, 0.7417, 0.6911], ["O", 0.9188, 0.4641, 0.603], ["Ta", 0.9409, 0.1261, 0.5207], ["Ta", 0.5575, 0.0902, 0.8652], ["Ta", 0.0916, 0.0229, 0.9402], ["O", 0.8481, 0.8019, 0.9831], ["O", 0.0568, 0.1329, 0.975], ["O", 0.8558, 0.8155, 0.7039], ["N", 0.5947, 0.6875, 0.6568], ["O", 0.4754, 0.5882, 0.5478], ["Ta", 0.9167, 0.6557, 0.7196], ["Ta", 0.7592, 0.7435, 0.8447], ["Ta", 0.514, 0.6109, 0.5998], ["O", 0.424, 0.5051, 0.6243], ["O", 0.4799, 0.2252, 0.8798], ["Ta", 0.6653, 0.1202, 0.4887], ["O", 0.0758, 0.6242, 0.6012], ["O", 0.1642, 0.4509, 0.5558], ["O", 0.4742, 0.984, 0.8924], ["Ta", 0.7515, 0.7241, 0.9499], ["Ta", 0.9464, 0.1937, 0.8721], ["O", 0.4061, 0.5581, 0.8042], ["O", 0.8606, 0.1426, 0.8298], ["O", 0.2902, 0.8762, 0.5621], ["O", 0.2681, 0.631, 0.8696], ["O", 0.5448, 0.6531, 0.743], ["N", 0.8843, 0.4139, 0.4493], ["O", 0.813, 0.0655, 0.9572], ["Ta", 0.79, 0.9521, 0.6939], ["O", 0.6145, 0.6888, 0.8244], ["O", 0.6364, 0.9187, 0.6796], ["Ta", 0.3085, 0.9858, 0.7309], ["O", 0.198, 0.4315, 0.7817], ["N", 0.3013, 0.629, 0.6971], ["Ta", 0.5716, 0.0075, 0.7741], ["O", 0.5885, 0.2938, 0.9446], ["O", 0.4209, 0.3682, 0.5264], ["Ta", 0.1222, 0.4024, 0.7367], ["O", 0.506, 0.8101, 0.5283], ["N", 0.729, 0.0075, 0.7525], ["O", 0.9734, 0.037, 0.7756], ["O", 0.9112, 0.0731, 0.6999], ["Ta", 0.1285, 0.4973, 0.5004], ["O", 0.6433, 0.156, 0.9926], ["N", 0.67, 0.8575, 0.5907], ["Ta", 0.2487, 0.8844, 0.818], ["O", 0.3934, 0.0451, 0.534], ["O", 0.3462, 0.7647, 0.8075], ["O", 0.2035, 0.4752, 0.6386], ["O", 0.1819, 0.0731, 0.717], ["O", 0.8281, 0.812, 0.5411], ["O", 0.4493, 0.9577, 0.4656], ["O", 0.4471, 0.7556, 0.8971], ["N", 0.803, 0.2016, 0.4899], ["O", 0.2767, 0.5743, 0.5001], ["Ta", 0.6199, 0.5829, 0.6957], ["O", 0.7674, 0.609, 0.7258], ["Ta", 0.6724, 0.822, 0.5249], ["O", 0.5317, 0.5566, 0.4664], ["O", 0.2352, 0.8409, 0.7442], ["O", 0.4054, 0.8686, 0.9724], ["O", 0.6765, 0.974, 0.51], ["O", 0.4603, 0.4765, 0.8999], ["Ta", 0.3605, 0.8742, 0.9166], ["O", 0.4599, 0.043, 0.7339], ["O", 0.8573, 0.7227, 0.6116], ["O", 0.6169, 0.1082, 0.4379], ["Ta", 0.8085, 0.5631, 0.622], ["N", 0.2167, 0.0455, 0.622], ["O", 0.6756, 0.1256, 0.8983], ["O", 0.0486, 0.7474, 0.8773], ["O", 0.4921, 0.479, 0.6946], ["O", 0.82, 0.9677, 0.6407], ["O", 0.2847, 0.2839, 0.9184], ["O", 0.038, 0.6666, 0.9594], ["O", 0.1964, 0.7928, 0.6378], ["Ta", 0.2254, 0.7659, 0.6939], ["O", 0.0622, 0.337, 0.9473], ["O", 0.975, 0.5079, 0.518], ["O", 0.7513, 0.7793, 0.8982], ["Ta", 0.2998, 0.9121, 0.6136], ["Ta", 0.164, 0.1624, 0.5901], ["Ta", 0.4388, 0.3297, 0.9203], ["Ta", 0.1544, 0.3864, 0.9073], ["O", 0.6903, 0.739, 0.4814], ["O", 0.0211, 0.0643, 0.8923], ["Ta", 0.8416, 0.8961, 0.5887], ["O", 0.0864, 0.2878, 0.6135], ["O", 0.7638, 0.5702, 0.9545], ["O", 0.0983, 0.8576, 0.8121], ["N", 0.8551, 0.855, 0.8198], ["O", 0.8487, 0.2604, 0.9055], ["Ta", 0.3377, 0.4907, 0.674], ["O", 0.0817, 0.0947, 0.5507], ["Ta", 0.0286, 0.1142, 0.7328], ["O", 0.8535, 0.9083, 0.4466], ["O", 0.1468, 0.3624, 0.4784], ["O", 0.2736, 0.8114, 0.4833], ["O", 0.4429, 0.7514, 0.6094], ["O", 0.4535, 0.9604, 0.6227], ["O", 0.5251, 0.8603, 0.7807], ["Ta", 0.3899, 0.2027, 0.5238], ["O", 0.5555, 0.1986, 0.5156], ["O", 0.6745, 0.5801, 0.5912], ["N", 0.8667, 0.6343, 0.8402], ["O", 0.0055, 0.0703, 0.4748], ["O", 0.3788, 0.4186, 0.4492], ["O", 0.8429, 0.3032, 0.9795], ["Ta", 0.5702, 0.8501, 0.6332], ["Ta", 0.7399, 0.1976, 0.9467], ["O", 0.3297, 0.8972, 0.6836], ["O", 0.3112, 0.1945, 0.4796], ["Ta", 0.9993, 0.719, 0.8221], ["O", 0.2914, 0.0091, 0.787], ["Ta", 0.4226, 0.5077, 0.5022], ["O", 0.726, 0.4937, 0.6624], ["Ta", 0.866, 0.3879, 0.5048], ["Ta", 0.0198, 0.7336, 0.6327], ["O", 0.0638, 0.5165, 0.8916], ["O", 0.2531, 0.3819, 0.7045], ["Ta", 0.2556, 0.5308, 0.8248], ["O", 0.0339, 0.8912, 0.9571], ["Ta", 0.4908, 0.6933, 0.7909], ["O", 0.0206, 0.5211, 0.727], ["N", 0.2429, 0.5168, 0.9371], ["O", 0.9617, 0.2772, 0.5357], ["Ta", 0.3737, 0.6075, 0.9161], ["N", 0.0346, 0.2687, 0.7417], ["O", 0.1176, 0.6133, 0.814], ["O", 0.5065, 0.1111, 0.8104], ["O", 0.9251, 0.6122, 0.6632]]}, "structure_after_r2scan": {"lattice_angstrom": [[11.771, 0.0, 0.0], [0.0, 11.771, 0.0], [0.0, 0.0, 34.447]], "sites_fractional": [["Al", 0.9659, 0.9871, 0.4312], ["In", 0.261, 0.2853, 0.4304], ["Al", 0.9862, 0.4961, 0.4234], ["In", 0.2119, 0.7178, 0.4315], ["Al", 0.4986, 0.0117, 0.4221], ["In", 0.7895, 0.2788, 0.4203], ["Al", 0.4834, 0.4899, 0.4221], ["In", 0.7643, 0.7753, 0.4232], ["As", 0.1111, 0.3739, 0.3828], ["As", 0.3738, 0.1362, 0.3846], ["As", 0.1045, 0.872, 0.3897], ["As", 0.3753, 0.6319, 0.3855], ["As", 0.6133, 0.3692, 0.3848], ["As", 0.892, 0.1236, 0.3819], ["As", 0.6056, 0.8732, 0.3828], ["As", 0.8818, 0.6314, 0.383], ["Al", 0.0027, 0.2492, 0.3402], ["In", 0.2454, 0.9966, 0.3443], ["Al", 0.0003, 0.7524, 0.3417], ["In", 0.2487, 0.4996, 0.3414], ["Al", 0.4973, 0.2467, 0.3413], ["In", 0.7468, 0.9992, 0.3421], ["Al", 0.4952, 0.7488, 0.3411], ["In", 0.7469, 0.5, 0.342], ["As", 0.1142, 0.125, 0.299], ["As", 0.3858, 0.375, 0.299], ["As", 0.1142, 0.625, 0.299], ["As", 0.3858, 0.875, 0.299], ["As", 0.6142, 0.125, 0.299], ["As", 0.8858, 0.375, 0.299], ["As", 0.6142, 0.625, 0.299], ["As", 0.8858, 0.875, 0.299], ["Al", 0.0, 0.0, 0.2563], ["In", 0.25, 0.25, 0.2563], ["Al", 0.0, 0.5, 0.2563], ["In", 0.25, 0.75, 0.2563], ["Al", 0.5, 0.0, 0.2563], ["In", 0.75, 0.25, 0.2563], ["Al", 0.5, 0.5, 0.2563], ["In", 0.75, 0.75, 0.2563], ["As", 0.1142, 0.375, 0.2136], ["As", 0.3858, 0.125, 0.2136], ["As", 0.1142, 0.875, 0.2136], ["As", 0.3858, 0.625, 0.2136], ["As", 0.6142, 0.375, 0.2136], ["As", 0.8858, 0.125, 0.2136], ["As", 0.6142, 0.875, 0.2136], ["As", 0.8858, 0.625, 0.2136], ["Al", 0.0, 0.25, 0.1709], ["In", 0.25, 0.0, 0.1709], ["Al", 0.0, 0.75, 0.1709], ["In", 0.25, 0.5, 0.1709], ["Al", 0.5, 0.25, 0.1709], ["In", 0.75, 0.0, 0.1709], ["Al", 0.5, 0.75, 0.1709], ["In", 0.75, 0.5, 0.1709], ["As", 0.1142, 0.125, 0.1281], ["As", 0.3858, 0.375, 0.1281], ["As", 0.1142, 0.625, 0.1281], ["As", 0.3858, 0.875, 0.1281], ["As", 0.6142, 0.125, 0.1281], ["As", 0.8858, 0.375, 0.1281], ["As", 0.6142, 0.625, 0.1281], ["As", 0.8858, 0.875, 0.1281], ["Al", 0.0031, 0.999, 0.0857], ["In", 0.2492, 0.2469, 0.0831], ["Al", 0.0068, 0.4951, 0.0851], ["In", 0.2501, 0.7454, 0.0858], ["Al", 0.501, 0.0005, 0.0859], ["In", 0.7525, 0.2468, 0.0858], ["Al", 0.4994, 0.5037, 0.0858], ["In", 0.7532, 0.743, 0.0838], ["As", 0.1094, 0.3675, 0.0376], ["As", 0.4012, 0.1331, 0.0403], ["As", 0.1154, 0.8693, 0.0408], ["As", 0.3848, 0.6232, 0.042], ["As", 0.619, 0.3823, 0.0442], ["As", 0.8988, 0.1305, 0.0452], ["As", 0.6013, 0.8661, 0.044], ["As", 0.9038, 0.6229, 0.0426], ["Al", 0.9871, 0.2627, 0.987], ["In", 0.2853, 0.9763, 0.0061], ["Al", 0.986, 0.7731, 0.9908], ["In", 0.2726, 0.4724, 0.9983], ["Al", 0.5295, 0.2616, 0.9955], ["In", 0.7431, 0.0081, 0.0131], ["Al", 0.4803, 0.7534, 0.9917], ["In", 0.7856, 0.469, 0.0043], ["O", 0.2438, 0.4111, 0.8552], ["O", 0.4366, 0.6351, 0.9614], ["Ta", 0.1128, 0.6497, 0.9135], ["Ta", 0.8147, 0.9982, 0.7989], ["O", 0.7333, 0.4151, 0.522], ["O", 0.9974, 0.8547, 0.6001], ["O", 0.2387, 0.9947, 0.9392], ["O", 0.0904, 0.5752, 0.4521], ["Ta", 0.0849, 0.4338, 0.6009], ["O", 0.6664, 0.9963, 0.8264], ["O", 0.4071, 0.3429, 0.9758], ["O", 0.8593, 0.0181, 0.5546], ["O", 0.291, 0.214, 0.5671], ["Ta", 0.3749, 0.8802, 0.5077], ["O", 0.2444, 0.7509, 0.9277], ["O", 0.6071, 0.7673, 0.9647], ["O", 0.2669, 0.9039, 0.8648], ["O", 0.0577, 0.2887, 0.865], ["O", 0.9583, 0.7047, 0.765], ["O", 0.0552, 0.7341, 0.6879], ["O", 0.9127, 0.4484, 0.603], ["Ta", 0.9426, 0.1143, 0.5181], ["Ta", 0.5503, 0.0887, 0.864], ["Ta", 0.08, 0.0177, 0.9389], ["O", 0.8387, 0.8011, 0.9821], ["O", 0.0536, 0.1296, 0.9737], ["O", 0.8488, 0.8098, 0.704], ["N", 0.5938, 0.6806, 0.655], ["O", 0.4702, 0.5757, 0.5472], ["Ta", 0.9115, 0.6497, 0.718], ["Ta", 0.7517, 0.7402, 0.8425], ["Ta", 0.5083, 0.6001, 0.5983], ["O", 0.4171, 0.4951, 0.6228], ["O", 0.4728, 0.2229, 0.8782], ["Ta", 0.6645, 0.1097, 0.4886], ["O", 0.0704, 0.6082, 0.5994], ["O", 0.1619, 0.4345, 0.5556], ["O", 0.4664, 0.9829, 0.8916], ["Ta", 0.7445, 0.7229, 0.9483], ["Ta", 0.9391, 0.1896, 0.87], ["O", 0.4065, 0.5458, 0.8034], ["O", 0.8553, 0.1376, 0.827], ["O", 0.2865, 0.8624, 0.56], ["O", 0.2634, 0.629, 0.868], ["O", 0.5389, 0.6485, 0.7407], ["N", 0.8834, 0.4057, 0.4484], ["O", 0.8081, 0.0636, 0.9554], ["Ta", 0.7857, 0.9455, 0.6909], ["O", 0.6092, 0.6799, 0.8222], ["O", 0.6318, 0.9168, 0.6761], ["Ta", 0.3001, 0.9798, 0.7277], ["O", 0.1889, 0.4322, 0.7799], ["N", 0.2917, 0.6181, 0.696], ["Ta", 0.5625, 0.0, 0.7727], ["O", 0.5818, 0.2884, 0.9428], ["O", 0.4249, 0.3545, 0.5245], ["Ta", 0.1177, 0.3985, 0.7347], ["O", 0.5007, 0.7951, 0.5251], ["N", 0.7198, 0.998, 0.7509], ["O", 0.9631, 0.0326, 0.7718], ["O", 0.8978, 0.0727, 0.6964], ["Ta", 0.1265, 0.4864, 0.4999], ["O", 0.6387, 0.1527, 0.991], ["N", 0.6657, 0.8492, 0.588], ["Ta", 0.2416, 0.8709, 0.8132], ["O", 0.3866, 0.0301, 0.5309], ["O", 0.331, 0.7441, 0.8009], ["O", 0.1967, 0.4628, 0.6381], ["O", 0.1734, 0.067, 0.7137], ["O", 0.8204, 0.7951, 0.5377], ["O", 0.4414, 0.9423, 0.4622], ["O", 0.4396, 0.7523, 0.8952], ["N", 0.8046, 0.1902, 0.4886], ["O", 0.2747, 0.561, 0.501], ["Ta", 0.6163, 0.5751, 0.6942], ["O", 0.7623, 0.6007, 0.7246], ["Ta", 0.6657, 0.8072, 0.5203], ["O", 0.5304, 0.5491, 0.4663], ["O", 0.2232, 0.8363, 0.741], ["O", 0.3987, 0.869, 0.9699], ["O", 0.6737, 0.9583, 0.5051], ["O", 0.4543, 0.4745, 0.8991], ["Ta", 0.3541, 0.8727, 0.9143], ["O", 0.453, 0.0332, 0.7314], ["O", 0.8527, 0.7072, 0.6071], ["O", 0.6078, 0.1061, 0.4389], ["Ta", 0.8017, 0.55, 0.6205], ["N", 0.2131, 0.0299, 0.6197], ["O", 0.669, 0.1219, 0.8966], ["O", 0.0438, 0.7437, 0.8757], ["O", 0.4879, 0.4724, 0.6935], ["O", 0.8223, 0.9462, 0.6382], ["O", 0.2776, 0.2842, 0.9164], ["O", 0.0284, 0.6646, 0.9581], ["O", 0.1916, 0.7787, 0.6353], ["Ta", 0.2173, 0.7564, 0.6914], ["O", 0.0561, 0.3333, 0.9464], ["O", 0.9734, 0.4934, 0.5184], ["O", 0.7486, 0.7743, 0.8958], ["Ta", 0.2977, 0.8968, 0.6113], ["Ta", 0.1616, 0.1482, 0.588], ["Ta", 0.4322, 0.3278, 0.9192], ["Ta", 0.1451, 0.3826, 0.9059], ["O", 0.6861, 0.7302, 0.4761], ["O", 0.0078, 0.0593, 0.8912], ["Ta", 0.8388, 0.8806, 0.5842], ["O", 0.0837, 0.2715, 0.6126], ["O", 0.7533, 0.5697, 0.9544], ["O", 0.0889, 0.8561, 0.8095], ["N", 0.8521, 0.8501, 0.818], ["O", 0.8412, 0.257, 0.903], ["Ta", 0.3329, 0.4806, 0.6729], ["O", 0.0809, 0.0787, 0.5489], ["Ta", 0.019, 0.1089, 0.7291], ["O", 0.8547, 0.9059, 0.4452], ["O", 0.1458, 0.3524, 0.4776], ["O", 0.2643, 0.7981, 0.482], ["O", 0.438, 0.7414, 0.6088], ["O", 0.4504, 0.9514, 0.6194], ["O", 0.5131, 0.8541, 0.7819], ["Ta", 0.3909, 0.1896, 0.5232], ["O", 0.5579, 0.1792, 0.5196], ["O", 0.6678, 0.5649, 0.5897], ["N", 0.8594, 0.631, 0.8383], ["O", 0.0108, 0.0646, 0.4725], ["O", 0.3779, 0.4132, 0.4477], ["O", 0.8378, 0.3008, 0.9772], ["Ta", 0.5669, 0.8432, 0.6306], ["Ta", 0.735, 0.1956, 0.9455], ["O", 0.3234, 0.8858, 0.681], ["O", 0.3164, 0.1871, 0.4782], ["Ta", 0.9926, 0.7171, 0.8216], ["O", 0.2863, 0.9986, 0.7837], ["Ta", 0.4205, 0.4943, 0.5006], ["O", 0.7194, 0.4826, 0.6616], ["Ta", 0.8655, 0.3735, 0.5038], ["Ta", 0.014, 0.7201, 0.6293], ["O", 0.0563, 0.5141, 0.8909], ["O", 0.2511, 0.3721, 0.7039], ["Ta", 0.2516, 0.5313, 0.8231], ["O", 0.0247, 0.8866, 0.957], ["Ta", 0.4846, 0.6829, 0.789], ["O", 0.014, 0.515, 0.7232], ["N", 0.2345, 0.5168, 0.9359], ["O", 0.9645, 0.2641, 0.5344], ["Ta", 0.3678, 0.6057, 0.9152], ["N", 0.0314, 0.2629, 0.7392], ["O", 0.1132, 0.6151, 0.8121], ["O", 0.503, 0.1073, 0.8084], ["O", 0.9144, 0.6071, 0.6611]]}, "definitions": "The barrier for holes is the channel's valence edge less the insulator's, and that for electrons is the insulator's conduction edge less the channel's. By our own rule, the glass's valence edge passes over one filled level for every 20 anions, which in oxides usually puts it 0.2 to 0.7 eV under the highest, and with nitrogen can put it further. Its conduction edge passes over up to as many empty levels that are spread over fewer than ten atoms.", "run_times": ["r²SCAN and HSE06 on the channel's crystal in our DFT code (8 atoms): 322 s on 16 vCPUs (Intel Xeon).", "melt, quench and vibrations of the glass with PET-MAD, 6 runs (98 atoms): 808 to 2,066 s each on 4 vCPUs (AMD EPYC, Intel Xeon).", "r²SCAN relaxation of the glass in our DFT code, 6 runs (98 atoms): 106 to 384 s each on 16 vCPUs (AMD EPYC).", "levels of the glass in our DFT code, once with HSE06 and twice with dielectric-dependent PBE0, 6 runs (98 atoms): 179 to 394 s each on 16 vCPUs (AMD EPYC).", "melt and quench of the insulator on the channel with PET-MAD, 10 runs (238 atoms): 476 to 2,633 s each on 16 vCPUs (AMD EPYC, Intel Xeon).", "r²SCAN relaxation of the stack in our DFT code, 10 runs (238 atoms): 309 to 693 s each on 16 vCPUs (AMD EPYC, Intel Xeon)."]}